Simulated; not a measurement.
{"formula": "LaSc5", "space_group": "R32", "property": "plasma frequency and Fermi velocity", "method": {"name": "r²SCAN", "program": "The DFT code and BoltzTraP2 26.3.1", "known_error": "In our tests on 28 metals, its plasma frequencies missed the measured ones by 13% in the median and were mostly too high, most of all in the magnets Fe and FeSn, at 1.7 and 2.6 times the measured."}, "notes": ["BoltzTraP2 interpolated the bands from 366 irreducible k-points. The sums over the Fermi surface are at 300 K, without spin–orbit coupling. The plasma frequency is Drude's, unscreened. All electrons are taken to have one mean free path λ, which isn't calculated. Correlations that make electrons heavier are left out.", "These are the figures of the magnetic order that is given, and can change much with that order."], "caution": "The crystal's structure or ground state is in some doubt; see the notes after the results.", "structure": {"cell": {"a": 5.874, "c": 16.057}, "sites": [["La", "3a", 0, 0, 0], ["Sc", "6c", 0, 0, 0.3294], ["Sc", "9e", 0.6759, 0, 0.5]], "relaxed_in": "r²SCAN", "starting_structure": "a calculated one from the Alexandria database"}, "values": {"plasma_frequency_eV": 2.03, "rms_fermi_velocity_1e5_m_per_s": 1.72, "resistivity_times_mean_free_path_1e-16_ohm_m2": 22.8, "lowest_plasma_frequency_eV": 1.88, "highest_plasma_frequency_eV": 2.29, "resistivity_times_mean_free_path_along_best_axis_1e-16_ohm_m2": 18.6, "resistivity_times_mean_free_path_along_worst_axis_1e-16_ohm_m2": 25.7, "spin_polarisation_of_current_percent": 18}, "ground_state": {"method": "r²SCAN", "program": "dft", "energy_above_hull_meV_per_atom": 75, "magnetic_order": "ferromagnetic", "kind_of_order_is_decided_in_this_method": false}, "notes_on_the_results": {"notes": ["The plasma frequency is 1.88 eV in the ab plane and 2.29 along c, with a root mean square of 2.03.", "The resistivity times λ is 25.7 × 10⁻¹⁶ Ω m² in the ab plane and 18.6 along c, with a harmonic mean of 22.8.", "The mean plasma frequency is 1.56 eV for the majority spin and 1.29 eV for the minority spin, which add in squares. In these sums the two spins have 0.60 and 0.82 states per eV and atom, with root-mean-square velocities of 2.04 and 1.45 × 10⁵ m/s. With one relaxation time, the current's spin polarisation is 18%, in favour of the majority spin.", "The remaining notes are on the crystal's structure and ground state.", "Another structure of this formula, one from Alexandria in space group Cm, lies 8 meV per atom below the crystal.", "The magnetic order is undecided, since the lowest states are too close to rank with confidence. DFT often gives a metal weak moments that the real one lacks, so this one's may not be real."]}, "run_times": {"this_property": ["r²SCAN single point with band energies, 5 runs (6 atoms, 784 k-points, spin-polarised): from 42 s (bands at 146 k-points) to 1.7 min (bands at 320 k-points) on 16 vCPUs (Intel Xeon), summing to 5.9 min.", "BoltzTraP2, band interpolation and Boltzmann transport, 3 runs (6 atoms): from 5 s (11 bands, 146 irreducible k-points) to 7 s (12 bands, 366 irreducible k-points) on 4 vCPUs (AMD EPYC), summing to 19 s.", "Together these used 95 vCPU-minutes."]}}